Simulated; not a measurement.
{"formula": "V2FePd6", "space_group": "Fmmm", "property": "magnetocrystalline anisotropy and orbital moments", "method": {"name": "r²SCAN with spin–orbit coupling, in the projected form, by second variation, summed by tetrahedra", "program": "dft", "known_error": "On 20 ferromagnetic metals in our tests, given their measured structures and orders, it had the measured easy direction for 16 and the anisotropy constant within a factor of two for 10, but another order can reverse its sign. r²SCAN has no unique form for spins that can tilt. On 60 random magnets with small cells, in the DFT code but with smearing, older PAW data and coarser k-meshes, the spin–orbit part in its multicollinear form, which we trust less, differed from the projected form's by a median of 21%, and had the other sign for 6. In the projected form, second variation came within 10% of self-consistent runs for 56 of the 58 of those that had both."}, "notes": ["In the calculated order, spins are opposed in all of the Fe–V pairs at 2.69 Å and in all of the V–V pairs at 2.85 Å. The real crystal's pattern can be another.", "The anisotropy is for 0 K, and includes the dipolar energy. We haven't tested the orbital moments against measurements.", "An element's sites are numbered as they come in the structure.", "The remaining notes are on the crystal's structure and ground state.", "r²SCAN puts the magnetic metals Cr, Fe and Co too low in energy beside many of their compounds, so one that has been made can seem unstable, most of all where that element is among its competing phases.", "r²SCAN can give a metal moments that are too large, or that the real one lacks, and can choose the wrong order."], "structure": {"cell": {"a": 3.869, "b": 11.497, "c": 11.654}, "sites": [["V", "8i", 0, 0, 0.34], ["Fe", "4a", 0, 0, 0], ["Pd", "8h", 0, 0.3387, 0], ["Pd", "16m", 0, 0.1583, 0.1675]], "relaxed_in": "r²SCAN", "starting_structure": "a calculated one from the Alexandria database"}, "values": {"anisotropy_constant_MJ_per_m3": 0.83, "anisotropy_energy_meV_per_magnetic_atom": 0.22, "easy_axis": "c", "hard_axis": "b", "direction_is_clear_of_the_k_point_error": true, "orbital_moments_μB": {"spins along c": {"V": 0.011, "Fe": 0.034, "Pd1": 0.013, "Pd2": 0.01}, "spins along a": {"V": 0.02, "Fe": 0.035, "Pd1": 0.015, "Pd2": 0.005}}}, "ground_state": {"method": "r²SCAN", "program": "dft", "energy_above_hull_meV_per_atom": 1, "magnetic_order": "antiferromagnetic"}, "notes_on_the_results": {"notes": ["Spin–orbit coupling is added to the collinear state by second variation. In r²SCAN the spin moments within atomic spheres are V ±1.71, Fe ±3.23, Pd1 ±0.05, Pd2 ±0.04 μB. The magnetic atoms are taken to be those of V and Fe.", "The easiest direction is c. Spins along a cost 0.225 meV per magnetic atom more, and along b, the hardest, 0.403. The barrier between the first two is K = 0.83 MJ/m³, to within about 0.10 from the k-points and how they are summed.", "In meV per magnetic atom, the energy along a less that along c is made of +0.204 from spin–orbit coupling in second variation with smearing, +0.022 from removing the smearing and −0.001 from the dipolar fields between the atoms (without a sample's shape). Half the change in each element's spin–orbit energy is V +0.016, Fe −0.018, Pd +0.210. That splits what two elements cause together equally between them, and would add up to the first part if second order were exact.", "Orbital moments are means over a site's atoms, projected on orthogonalised (Löwdin) atomic orbitals, in second variation, and positive where parallel to the atom's spin.", "The dipolar part is summed over the spin density of the run without spin–orbit coupling. It leaves out each atom's field on itself, taking an atom to be all the points that lie nearest to it.", "In its projected form, r²SCAN sees the spin density only along the direction that is being tested, so a tilt of the spins away from that direction has no exchange field.", "The finest k-mesh has 1,536 points. The directions' energies are summed on it by tetrahedra, which have no smearing but converge more slowly with the k-mesh. The density, the spin and orbital moments and the elements' shares have a Gaussian smearing of 0.1 eV. The PAW data and the cutoff, of 561 eV, are the defaults of the DFT code."]}, "run_times": {"this_property": ["r²SCAN single point (18 atoms, 192 k-points, spin-polarised): 21 s on 8 vCPUs (Intel Xeon).", "NumPy and SciPy, dipolar sum over the spin density: 5 s on 8 vCPUs (Intel Xeon).", "r²SCAN single point with force-theorem magnetic anisotropy, continued from the converged state, 2 runs (18 atoms, 192 k-points, spin-polarised): 1.7 min and 5.7 min (1,536-point k-mesh for the non-self-consistent bands) on 8 vCPUs (Intel Xeon).", "Together these used 62 vCPU-minutes."]}}